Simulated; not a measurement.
{"property": "binding of a point defect to a dislocation", "host": "InP", "host_structure": "zinc-blende", "dislocation": "30° Shockley partial", "burgers_vector": "1/6⟨112⟩, 2.41 Å long", "line": "⟨110⟩", "glide_plane": "{111}", "core": "P core", "form": "glide set, with its core atoms paired along the line", "defect": "Ni in place of In", "series": ["Substitutes for In, and its vacancy, at the 30° Shockley partial (P core) in InP, by defect", "Ni in place of In at the dislocations of InP, by dislocation"], "definition": "The defect's energy in the perfect crystal less that at its best place found at the core, each over the same cell without it, so that a positive value means attraction. The defect is defined by the atoms added and removed, and may take any shape. The main value has the Fermi level at the middle of each method's own gap, and on each side the charge that HSE06 makes stable there, among those found. The cores' own bands keep their filling.", "cell": "A periodic cell of 576 atoms, 16.7 Å long along the line, has two straight dislocations of opposite sign, joined by a ribbon of intrinsic stacking fault. Each lies 20 Å from the nearest other, and the cell was strained to cancel its mean stress, except along the line. The two cores are chemically unlike, and can carry opposite charges, which shifts each one's electrostatic potential. One dislocation takes the defect.", "method": "Plane-wave PAW DFT in our DFT code, at 0 K, with no vibrations or spin–orbit coupling. Every run has a cutoff of 330 eV (the middle of its fade, and below the program's default for many elements) and Gaussian smearing of 0.01 eV. r²SCAN relaxed the structures, at its own lattice. The values in HSE06 and a dielectric-dependent r²SCAN hybrid (10.3% exact exchange, which is 1/ε∞ in r²SCAN) are single points on those. Each supercell's energy follows our DFT code's search for lower electronic states, magnetic ones included. The reference is a perfect supercell of 576 atoms with the same length along the line. Forces are under 0.02 eV/Å, at the k-point (¼, ¼, ¼). Charged cells have Kumagai and Oba's correction, with r²SCAN's static permittivity (a mean of 12.7), and the two cells are aligned by the potential at the atoms farthest from the cores. A charge counts only where our own test finds its carriers bound to the defect, and not spread through the cell or along a core. A carrier that only a hybrid's own relaxation would trap is missed.", "search": "At the core the learned potential PET-OMat made 67 relaxations, from unlike sites and from random leaps. At each charge of the main search another learned potential relaxed 47 starts. DFT relaxed 20 structures: the lowest of those and some sites picked for their strain or bonding, and at other charges its own lowest and some with a bond opened. The perfect crystal was searched likewise, with 4 in DFT.", "known_errors": "This kind of calculation missed its small check against measurements. In Si, r²SCAN binds neutral O 44% and neutral B 90% more strongly than measured, and neutral Au 53% more weakly, though measurements average over sites. A weaker check of sites, mostly against images of nitride alloys, passed with 9 of 10: in eight cases in GaN, AlN and diamond (four from one experiment) r²SCAN puts the solute on the observed side of the core, as its size alone would, and in GaN it picks the dislocation that gathers more Al, but not the one that gathers more Mg. Binding energies in other hosts, and the charge levels, are unchecked. In 15 repeats, a cell with 1.8 times the atoms changed r²SCAN's binding by 0.025 eV (3%) on average, and by up to 0.08 eV (20%) for a charged dopant in GaAs. In 5, a longer line changed it by 0.016 eV (1%) on average. In 29 random cases, two searches from different seeds, one twice as wide and neither with exchanges of atoms, gave main values within 0.05 eV in 25. For a vacancy and an interstitial in SiC they differed by 0.6 and 0.7 eV (19 and 66%). In 6 cases the energy at some charge differed by over 0.1 eV, so the other charges and the levels are less sure. On 67 bindings in 14 semiconductors, r²SCAN in VASP differed by 0.024 eV (2%) on average, and at most by 0.18 eV (43%), for Cu in InP. That leaves out five in which VASP ended in another spin state, and those in which it gave no value. In 58 tests of r²SCAN, PBEsol and RPBE on small cells, these settings gave forces within 0.5% of those at 600 eV with the default cores.", "doubts": ["A charged defect's binding here includes the electrostatic potential of a charged line, which depends on the distance to the other core, and in a real crystal on its screening."], "charge": {"at_the_core": -1, "in_the_perfect_crystal": -1}, "binding_energy_eV": {"r²SCAN": 0.49, "HSE06": 0.47, "dielectric-dependent r²SCAN hybrid": 0.47}, "agreement": "All find attraction. They span 0.02 eV, or 4% of their mean size.", "by_charge": {"+1": {"r²SCAN at the core": "changes the other dislocation's bonds, probably by passing carriers to it", "r²SCAN in the perfect crystal": "leaves holes in a band"}, "0": {"r²SCAN at the core": "leaves holes in a band", "r²SCAN in the perfect crystal": "4 P at 2.29–2.30 Å, 3.0 μB"}, "−1": {"r²SCAN at the core": "4 P at 2.27–2.35 Å, 2.0 μB", "r²SCAN in the perfect crystal": "4 P at 2.32 Å, 2.0 μB", "binding_eV": {"r²SCAN": 0.49, "HSE06": 0.47}}, "−2": {"r²SCAN at the core": "4 P at 2.27–2.34 Å, 1.0 μB, but not stable while the clean core is neutral, so the core itself may hold these carriers", "r²SCAN in the perfect crystal": "4 P at 2.26–2.29 Å, 1.0 μB, and metastable, as freeing carriers to a band gains 0.19 eV"}}, "charge_levels": {"about": "Transitions between the charges that count, in eV above the perfect crystal's valence edge, so with no shallow, hydrogen-like ones. HSE06 has only the charges that r²SCAN makes stable in or near its gap, at the core or in the crystal. The core's are given only within the window in which the clean core stays neutral, as judged by the clean array's bands and by opening a bond to trap two carriers.", "r²SCAN": {"crystal's_gap": 1.03, "in_the_perfect_crystal": {"0/−1": 0.4}, "window": [0.49, 0.99], "at_the_core": "none found", "binding_eV_with_the_Fermi_level_at_the_window's_ends": [0.49, 0.49]}, "HSE06": {"crystal's_gap": 1.36, "in_the_perfect_crystal": {"0/−1": 0.23}, "window": [0.55, 1.29], "at_the_core": "none found", "binding_eV_with_the_Fermi_level_at_the_window's_ends": [0.47, 0.47]}}, "structures_in_r²SCAN": {"about": "Of the main states. Atoms are given in Å from the guest, with z along the line, and at the core y normal to {111}. The crystal's nearest neighbours are 2.56 Å apart. A Löwdin charge depends on its basis, and suits only a comparison of the two places.", "clean_core": {"period_ang": 8.35, "in_8.35_ang_of_line": {"rings_of_3_4_5_or_7_atoms": {"5": 3}, "atoms_without_their_four_usual_neighbours": {"P bonded to 3 In and 1 P": 2}}, "shortest_and_longest_bonds_ang": {"In–P": [2.51, 2.68], "P–P": [2.24, 2.24]}, "least_and_greatest_bond_angle_deg": [89, 127]}, "at_the_core": {"ang_from_the_core's_middle": 2.1, "side": "away from the extra half-plane (stretched)", "clean_site's_Voronoi_volume_percent_over_the_crystal's": 0.2, "clean_site's_neighbours": {"P": 4}, "electron's_potential_energy_at_the_clean_site_over_the_far_atoms'_eV": -0.17, "nearest_atoms": "4 P at 2.27–2.35 Å", "ang_off_its_site": 0.06, "host_atoms_that_moved_over_0.3_bonds": 0, "Lowdin_charge_e": 0.82, "moment_added_to_the_cell_muB": 2.0, "guest's_Hirshfeld_moment_muB": 1.24, "charge_correction_eV": 0.05, "atoms": ["Ni 0.00 0.00 0.00", "P -2.00 -0.94 -0.53", "P 1.17 -0.79 -1.82", "P -0.33 2.23 -0.51", "P 0.89 -0.85 2.00", "P -2.24 -1.03 -2.78", "In -1.56 3.21 1.49", "In 2.01 3.31 -0.36", "In 3.35 -0.04 2.02", "In -0.07 -0.02 -3.91", "In 1.32 -3.34 -1.84", "In -2.19 -3.42 0.30", "In 3.55 -0.01 -2.11", "In 1.27 -3.36 2.30", "In -4.24 -0.02 0.60", "In -0.06 -0.08 4.29", "In -1.61 3.27 -2.55", "P -0.36 2.43 3.73", "P 3.30 2.52 1.77"]}, "in_the_perfect_crystal": {"nearest_atoms": "4 P at 2.32 Å", "ang_off_its_site": 0.1, "host_atoms_that_moved_over_0.3_bonds": 0, "Lowdin_charge_e": 0.86, "moment_added_to_the_cell_muB": 2.0, "guest's_Hirshfeld_moment_muB": 1.29, "charge_correction_eV": 0.05, "atoms": ["Ni 0.00 0.00 0.00", "P 1.09 -0.78 1.89", "P -0.07 2.31 -0.12", "P 1.00 -0.71 -1.97", "P -2.20 -0.71 -0.12", "In 3.51 0.00 2.01", "In -1.21 3.35 1.92", "In 2.27 3.35 -0.08", "In -0.01 0.00 4.05", "In 1.16 -3.32 2.02", "In -3.57 0.01 1.92", "In 3.45 0.01 -2.13", "In 1.13 -3.27 -2.12", "In -2.41 -3.27 -0.08", "In -3.60 0.02 -2.12", "In -1.22 3.38 -2.13", "In -0.03 0.02 -4.18"]}}, "run_times": ["r²SCAN relaxation of the host alone in the dipole's cell, with a search for lower electronic states, in our DFT code (576 atoms): 53 s on one H100.", "a search of a defect's sites and shapes, with the learned potential PET-OMat, 2 runs (576 atoms): 121 to 155 s each on 16 vCPUs (AMD EPYC).", "r²SCAN relaxation of the defect in the dipole's cell, with a search for lower electronic states, in our DFT code, 20 runs (576 atoms): 106 to 762 s each on one H100.", "relaxations with a learned potential, and not DFT, 8 runs (576 atoms): 3 to 9 s each on one shared H100.", "HSE06 single point of the defect in the dipole's cell, with a search for lower electronic states, in our DFT code, 3 runs (576 atoms): 285 to 438 s each on one H100.", "HSE06 single point of the host alone in the dipole's cell, with a search for lower electronic states, in our DFT code (576 atoms): 116 s on one H100.", "r²SCAN relaxation of carriers that the clean core traps, in the dipole's cell, with a search for lower electronic states, in our DFT code, 2 runs (576 atoms): 64 to 370 s each on one H200.", "HSE06 single point of carriers that the clean core traps, in the dipole's cell, with a search for lower electronic states, in our DFT code (576 atoms): 123 s on one H100.", "dielectric-dependent r²SCAN hybrid single point of the defect in the dipole's cell, with a search for lower electronic states, in our DFT code (576 atoms): 354 s on one H100.", "dielectric-dependent r²SCAN hybrid single point of the host alone in the dipole's cell, with a search for lower electronic states, in our DFT code (576 atoms): 146 s on one H200.", "r²SCAN relaxation of the host alone in the perfect supercell, with a search for lower electronic states, in our DFT code (576 atoms): 46 s on one H100.", "r²SCAN relaxation of the defect in the perfect supercell, with a search for lower electronic states, in our DFT code, 4 runs (576 atoms): 111 to 157 s each on one H100.", "HSE06 single point of the defect in the perfect supercell, with a search for lower electronic states, in our DFT code, 3 runs (576 atoms): 194 to 561 s each on one H100.", "HSE06 single point of the host alone in the perfect supercell, with a search for lower electronic states, in our DFT code (576 atoms): 111 s on one H200.", "dielectric-dependent r²SCAN hybrid single point of the defect in the perfect supercell, with a search for lower electronic states, in our DFT code (576 atoms): 367 s on one H100.", "dielectric-dependent r²SCAN hybrid single point of the host alone in the perfect supercell, with a search for lower electronic states, in our DFT code (576 atoms): 148 s on one H200."]}